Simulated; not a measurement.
{"material": "amorphous Ge₄₄Si₁₆Se₄₀", "family": "infrared chalcogenide glasses", "design": {"base": "Ge", "second": "Si", "second_percent": 16, "third": "Se", "third_percent": 40, "fourth": null, "fourth_percent": 0}, "nominal_atomic_percent": {"Ge": 44.0, "Se": 40.0, "Si": 16.0}, "method": "One cell of this glass, which learned potentials quenched from the melt and DFT then relaxed. One cell's values scatter about the glass's. The melts were cooled under a load, which was chosen to bring six trial glasses near their measured densities. So fast a quench leaves more disorder than a real glass has, and the composition may really crystallise or unmix. VASP then calculated the cells in r²SCAN+rVV10 at one k-point, without spin. A cell counts as relaxed if no force is over 0.15 eV/Å. A learned potential proposes how the ions follow a strain or a field, and directions in which it slides are pinned. That can leave one cell's modulus a fifth too high. The moduli are Voigt's averages, an upper bound. Neighbours are counted within 0.4 Å of the sum of their covalent radii but not across four-membered rings, and their means are over the atoms. The mean bond length averages each kind of bond's median. The formation energy is from the elements' crystals and molecules, whose runs had their own cutoff and k-meshes, with no correction. The electrons' responses are plain r²SCAN's. The spectrum is of independent electrons on a finer mesh, with the empty bands raised by HSE06's shift. Tauc's line is fitted where α is 100,000 to 400,000 per cm. The index is at 1550 nm, from that spectrum alone. The index leaves out the defects' absorption, below the Tauc gap or under 0.25 eV in r²SCAN. A nearly gapless cell's index can be a fifth from the others'.", "check_against_measurements": {"summary": "Against measurements on chalcogenide films and glasses, this method's mean error, and its root-mean-square error in a change, were: density 3% low and 4% (32 cases, and 1 with no value); Young's modulus 14% low and 20% (32 cases); index 7% high and 11% (18 cases); dielectric constant κ 4% high and 24% (8 cases, and 2 with no value); Tauc gap 22% low and 29% (27 cases). Over amorphous materials of all sorts, they were 1% high and 2% for 50 bond lengths, and 1% high and 13% for 53 coordination numbers. Between like materials the Tauc gap did no better than predicting no change. There were too few cases to judge dielectric constant κ. No formation energy or thermal conductivity was compared.", "properties": {"density": {"bar": "met", "least_change_taken_as_resolved": "10%"}, "Young's modulus": {"bar": "missed, with an error in a change of 20%, against a bar of 13% and 44% for predicting no change", "least_change_taken_as_resolved": "22%"}, "refractive index": {"bar": "missed, with an error in a change of 11%, against a bar of 3.5% and 22% for predicting no change", "least_change_taken_as_resolved": "13%"}, "mean bond length": {"bar": "missed, with an error in a change of 2.7% among films, against a bar of 2% and 22% for predicting no change", "least_change_taken_as_resolved": "4%"}, "mean coordination number": {"bar": "missed, with an error in a change of 13% (15% among films), against a bar of 10% and 69% for predicting no change", "least_change_taken_as_resolved": "17%"}}, "failed": {"Tauc gap, between like materials": "an error in a change of 29%, against a bar of 9% and 24% for predicting no change"}}, "atoms_in_the_cell": {"Ge": 44, "Se": 40, "Si": 16}, "density_g_per_cm3": 4.435, "youngs_modulus_gpa": 39.775, "mean_coordination": 3.2, "mean_bond_length_angstrom": 2.425, "formation_energy_ev_per_atom": -0.079, "refractive_index": 3.654, "tauc_gap_ev": 0.806, "bulk_modulus_gpa": 28.865, "shear_modulus_gpa": 15.655, "hse06_gap_between_levels_at_gamma_ev": 0.512, "failures": ["It gave no response to a field. Its ε∞ was very uneven or far too large, as a level in the gap can make it, and is left out."], "structure_from_the_learned_potential": {"cubic_cell_side_angstrom": 13.672, "positions_angstrom": {"Ge": [[2.134, 8.803, 13.653], [5.731, 13.024, 8.657], [10.005, 12.66, 9.553], [13.575, 7.976, 9.707], [0.86, 7.73, 7.477], [7.365, 7.74, 5.406], [1.33, 4.114, 6.251], [3.224, 2.826, 5.123], [4.576, 9.118, 7.587], [0.641, 5.953, 10.914], [12.565, 4.28, 11.263], [0.289, 13.116, 9.425], [7.792, 0.2, 9.78], [7.009, 11.574, 7.079], [10.172, 8.058, 7.17], [13.261, 3.957, 4.5], [13.523, 11.456, 11.289], [11.204, 8.688, 9.46], [11.86, 0.373, 4.063], [10.541, 2.866, 1.093], [10.748, 3.774, 5.255], [2.11, 4.636, 9.411], [12.246, 3.144, 9.123], [8.098, 8.676, 13.287], [10.54, 5.255, 12.345], [13.348, 12.405, 5.374], [13.447, 2.263, 12.391], [0.64, 2.645, 0.961], [12.417, 6.919, 6.681], [1.636, 5.023, 3.091], [9.941, 7.007, 0.333], [0.709, 11.057, 13.656], [11.792, 0.729, 9.691], [11.128, 10.769, 10.756], [12.529, 2.41, 2.724], [9.342, 12.248, 7.249], [1.701, 0.748, 7.863], [4.06, 1.14, 8.408], [11.412, 4.771, 7.462], [5.415, 9.287, 0.872], [8.873, 11.566, 3.94], [2.992, 3.361, 1.284], [3.489, 11.452, 2.944], [9.997, 6.827, 10.492]], "Se": [[4.9, 2.788, 6.942], [6.802, 9.526, 8.245], [1.643, 0.121, 5.569], [1.279, 9.626, 10.704], [0.599, 10.356, 4.495], [11.765, 0.616, 12.128], [1.587, 0.906, 11.363], [11.483, 1.449, 6.263], [9.691, 10.739, 12.734], [10.43, 10.881, 5.654], [4.673, 8.306, 5.31], [7.115, 6.95, 2.973], [3.198, 11.04, 7.223], [9.419, 0.596, 1.229], [7.179, 0.758, 12.01], [6.612, 11.295, 4.739], [7.667, 7.451, 11.002], [6.62, 5.688, 6.658], [0.862, 7.327, 3.544], [12.019, 8.198, 0.615], [3.92, 7.54, 9.135], [8.641, 3.86, 12.042], [10.486, 6.805, 4.094], [13.14, 11.305, 7.651], [12.527, 11.723, 1.531], [0.141, 5.122, 0.779], [8.464, 2.103, 8.381], [8.686, 3.858, 2.326], [5.684, 5.686, 13.659], [4.143, 4.973, 4.061], [9.203, 9.811, 2.329], [5.637, 11.86, 1.447], [4.759, 1.666, 1.52], [4.777, 11.84, 10.505], [4.129, 9.281, 12.459], [2.128, 12.832, 1.09], [3.194, 9.06, 2.227], [5.852, 4.434, 9.991], [8.061, 1.383, 4.745], [9.394, 5.763, 8.39]], "Si": [[4.995, 0.039, 11.812], [3.822, 3.983, 10.945], [9.504, 0.166, 3.412], [1.671, 6.333, 13.091], [6.928, 5.333, 11.761], [9.24, 0.878, 6.622], [4.321, 13.408, 0.385], [3.57, 4.881, 13.108], [1.196, 9.992, 6.699], [3.706, 1.685, 10.756], [12.708, 6.28, 4.422], [10.988, 10.185, 0.935], [9.118, 6.055, 2.4], [4.5, 6.085, 6.011], [0.803, 2.975, 8.259], [2.688, 6.142, 7.591]]}}, "structure_relaxed_by_dft": {"cubic_cell_side_angstrom": 13.658, "positions_angstrom": {"Ge": [[2.177, 8.708, 13.49], [5.769, 13.024, 8.598], [10.034, 12.65, 9.535], [13.64, 7.975, 9.706], [0.837, 7.729, 7.407], [7.277, 7.804, 5.33], [1.195, 4.17, 6.146], [3.095, 2.783, 5.087], [4.527, 9.108, 7.603], [0.692, 5.922, 10.867], [12.6, 4.262, 11.263], [0.274, 13.126, 9.428], [7.808, 0.183, 9.757], [7.009, 11.506, 7.067], [10.09, 8.144, 7.254], [12.833, 3.967, 4.657], [13.554, 11.471, 11.314], [11.264, 8.713, 9.486], [11.821, 0.433, 4.043], [10.579, 2.814, 1.076], [10.409, 3.776, 5.394], [2.148, 4.612, 9.339], [12.231, 3.166, 9.102], [8.123, 8.638, 13.364], [10.617, 5.325, 12.31], [13.35, 12.489, 5.341], [13.436, 2.307, 12.505], [0.77, 2.666, 1.063], [12.3, 6.943, 6.701], [1.618, 5.045, 3.377], [9.999, 6.984, 0.391], [0.688, 10.992, 0.04], [11.782, 0.764, 9.716], [11.157, 10.785, 10.778], [12.547, 2.459, 2.733], [9.329, 12.224, 7.236], [1.695, 0.756, 7.879], [4.05, 1.127, 8.404], [11.294, 4.779, 7.496], [5.49, 9.137, 0.838], [8.842, 11.59, 3.901], [3.16, 3.316, 1.359], [3.574, 11.25, 2.895], [10.035, 6.884, 10.525]], "Se": [[4.716, 2.906, 7.01], [6.788, 9.454, 8.221], [1.734, 0.162, 5.579], [1.358, 9.644, 10.726], [0.553, 10.418, 4.439], [11.741, 0.649, 12.155], [1.558, 0.946, 11.372], [11.404, 1.45, 6.279], [9.642, 10.751, 12.705], [10.426, 10.904, 5.575], [4.608, 8.33, 5.29], [7.066, 6.943, 2.886], [3.162, 11.052, 7.221], [9.323, 0.618, 1.186], [7.149, 0.791, 11.976], [6.581, 11.31, 4.722], [7.697, 7.455, 11.076], [6.613, 5.709, 6.571], [0.805, 7.381, 3.697], [12.043, 8.275, 0.651], [3.907, 7.469, 9.104], [8.757, 3.859, 12.027], [10.373, 6.934, 4.138], [13.1, 11.32, 7.585], [12.459, 11.824, 1.505], [0.252, 5.156, 0.853], [8.377, 2.109, 8.343], [8.757, 3.858, 2.354], [5.725, 5.517, 13.642], [4.171, 4.965, 3.993], [9.152, 9.817, 2.314], [5.738, 11.732, 1.364], [4.861, 1.52, 1.478], [4.833, 11.801, 10.453], [4.247, 9.161, 12.392], [2.185, 12.714, 1.122], [3.212, 8.862, 2.122], [5.944, 4.452, 9.899], [7.992, 1.319, 4.72], [9.325, 5.827, 8.477]], "Si": [[4.979, 0.003, 11.777], [3.913, 3.958, 10.825], [9.48, 0.183, 3.358], [1.75, 6.21, 13.03], [6.989, 5.274, 11.736], [9.178, 0.85, 6.606], [4.366, 13.276, 0.355], [3.621, 4.727, 13.02], [1.171, 10.005, 6.645], [3.702, 1.658, 10.745], [12.586, 6.311, 4.437], [10.948, 10.241, 0.932], [9.108, 6.068, 2.439], [4.477, 6.082, 5.962], [0.793, 3.0, 8.177], [2.644, 6.106, 7.501]]}}, "run_times": ["melt and quench on a learned NEP in LAMMPS, and an anneal on PET-MAD-S 1.6, 6 runs (100 atoms): 1,287 to 1,523 s each on 4 vCPUs (AMD EPYC).", "r²SCAN+rVV10 relaxation in VASP, 6 runs (100 atoms): 479 to 1,240 s each on 16 vCPUs (AMD EPYC).", "r²SCAN response to a field in VASP, 4 runs (100 atoms): 2,576 to 3,291 s each on 16 vCPUs (AMD EPYC).", "r²SCAN+rVV10 force constants in VASP, 4 runs (100 atoms): 429 to 514 s each on 16 vCPUs (AMD EPYC, Intel Xeon).", "r²SCAN+rVV10 elastic constants in VASP, 6 runs (100 atoms): 554 to 1,421 s each on 16 vCPUs (AMD EPYC, Intel Xeon).", "HSE06 levels in VASP, 4 runs (100 atoms): 154 to 161 s each on 16 vCPUs (AMD EPYC).", "r²SCAN optical spectrum in VASP, 4 runs (100 atoms): 303 to 621 s each on 16 vCPUs (AMD EPYC, Intel Xeon)."]}